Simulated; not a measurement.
{"formula": "Pb3GeSe4", "space_group": "R3m", "property": "spin–orbit splittings at the band edges", "method": {"name": "r²SCAN with spin–orbit coupling", "program": "dft", "known_error": "In our tests on 11 semiconductors with no atom heavier than tellurium, r²SCAN's split-off energies were typically 5% under the measured ones (in Carrier and Wei, arXiv:cond-mat/0403409), while its gaps are usually too narrow, and its spin splittings have had only one test against measurement (Sakano et al., arXiv:1205.3005)."}, "notes": ["The bands, and so the gap, were made self-consistent with spin–orbit coupling, with no atom moved.", "Coordinates of k are in the reciprocal axes of the conventional cell.", "The remaining notes are on the crystal's structure and ground state.", "The ground state's two gaps alone don't show whether spin–orbit coupling has inverted the bands.", "Without spin–orbit coupling, the gap in r²SCAN+rVV10 of a compound of Pb, Bi or Po can be far wider than the real one, as it is in PbTe and Bi₂Te₃.", "With spin–orbit coupling a gap in r²SCAN+rVV10 is usually too narrow, unless the bands are inverted, so it needn't be nearer the real one than the gap without."], "caution": "Some of these results are doubtful; see the notes after them.", "values": {"r²SCAN_gap_without_the_coupling_eV": 0.62, "r²SCAN_gap_with_the_coupling_eV": 0.28, "valence_top_at": "near k = (0.04, 0.92, 0.5)", "conduction_bottom_at": "near k = (0.05, 0.9, 0.5)", "valence_spin_splitting_meV": 39, "valence_spin_splitting_coefficient_α_eV_Å": 0.3, "conduction_spin_splitting_meV": 130, "conduction_spin_splitting_coefficient_α_eV_Å": 0.38}, "structure": {"cell": {"a": 8.641, "c": 10.487}, "sites": [["Pb", "9b", 0.1667, 0.8333, 0], ["Ge", "3a", 0, 0, 0.6876], ["Se", "3a", 0, 0, 0.1621], ["Se", "9b", 0.1845, 0.8155, 0.4791]], "relaxed_in": "r²SCAN+rVV10", "starting_structure": "a calculated one from the Alexandria database"}, "ground_state": {"method": "r²SCAN+rVV10", "program": "dft", "energy_above_hull_meV_per_atom": 24, "magnetic_order": "none"}, "notes_on_the_results": {"notes": ["In so narrow a gap the coupling may have inverted the bands, which this calculation doesn't check.", "Without the coupling, the valence edge at the zone-boundary point k = (0, 1, 0.5) has three levels within 259 meV. With it, the second pair of levels there lies 148 meV lower than the first, and the third 154 meV lower. The closest fit to one threefold level has a split-off energy of 4.9 meV. That doesn't count as a value, since the fit misses one of the levels by 72 meV.", "Without the coupling, the conduction edge isn't a threefold level that lies clear of the other bands, so it gets no split-off energy.", "Spins at the valence edge: the band's two branches lie 39 meV apart. The edge lies 0.061 Å⁻¹ from the zone-boundary point k = (0, 1, 0.5), where time reversal makes them meet, and 12 meV higher than the band there. Near that point they part by 2αk, with a linear coefficient α of 0.30 eV Å across [0 0 1] and next to nothing along it. The spins circle round the point at right angles to k, in Rashba's pattern. Their component along any one axis makes up at most 50% of their squared length, with each direction of k weighted by its splitting squared. Rashba's pattern makes up 100% of the spins' squared length, with the same weights.", "Spins at the conduction edge: the band's two branches lie 131 meV apart. The edge lies 0.076 Å⁻¹ from the zone-boundary point k = (0, 1, 0.5), where time reversal makes them meet, and 8.1 meV lower than the band there. Near that point they part by 2αk, with a linear coefficient α of 0.38 eV Å across [0 0 1] and next to nothing along it. The spins circle round the point at right angles to k, in Rashba's pattern. Their component along any one axis makes up at most 50% of their squared length, with each direction of k weighted by its splitting squared. Rashba's pattern makes up 100% of the spins' squared length, with the same weights."]}, "run_times": {"this_property": ["r²SCAN single point, 2 runs (8 atoms): 11 s (54 k-points) and 18 s (196 k-points) on 4 vCPUs (Intel Xeon).", "r²SCAN single point with band energies, 2 runs (8 atoms, 108 k-points): 18 s (bands at 17 k-points) and 41 s (bands at 69 k-points) on 4 vCPUs (Intel Xeon).", "r²SCAN+SOC single point with band energies (8 atoms, 80 k-points, with a search for the band edges over many further k-points): 16 s on 16 vCPUs (AMD EPYC).", "Together these used 10 vCPU-minutes."]}}